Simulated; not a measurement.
{"formula": "C13H15NO4", "space_group": "P-1", "property": "orbital make-up of the electronic states", "method": {"name": "r²SCAN+rVV10, with Löwdin's projections of the states", "program": "our DFT code", "known_error": "In our tests on 61 crystals, our DFT code and VASP agreed within 0.05 eV on a centre and 1 point on a share nine times in ten, but another choice of orbitals often changes a share by 10 to 60% of itself, and typically moves a centre by 0.1 eV, or by 0.3 for an early metal's d and 0.7 for a metal's p."}, "notes": ["Our DFT code projects the states on free atoms' orbitals, made orthogonal by Löwdin's method, and our own script averages over energy, so counts and shares are approximate.", "A shell's centre is the mean energy of the middle 80% of its filled states, over all its element's atoms, and its marks are the means around their 10% and 90% points. Its count includes its share of the bonds, so a formally empty shell has one too.", "What a shell has below the lowest energy that is counted, as in the 2s bands of N, O and F, is left out, so its count can be short.", "Energies are from the valence-band top, and states are counted down to −12 eV. A shell may have gaps between its marks, so its centre is a mean and needn't be a level. Weight in a distant band can pull a mark far out, and the centre too.", "The shares of the highest filled and the lowest empty state are means over any states that are degenerate with them. Those within 0.3 eV can differ, since a flatter band nearby can outweigh that state.", "The rest of the states lies in shells that aren't named, such as most elements' outer s, or in no orbital, as between the atoms.", "The remaining notes are on the crystal's structure and ground state.", "In a crystal of molecules, the gap in r²SCAN+rVV10 was typically 35 to 45% narrower than by G₀W₀ in our tests."], "structure": {"cell": {"a": 6.672, "b": 8.468, "c": 10.423, "alpha": 86.27, "beta": 86.38, "gamma": 83.72}, "sites": [["C", "2i", 0.0075, 0.3681, 0.35], ["C", "2i", 0.0227, 0.7523, 0.5552], ["C", "2i", 0.0624, 0.8459, 0.183], ["C", "2i", 0.1035, 0.6181, 0.7593], ["C", "2i", 0.162, 0.8588, 0.5699], ["C", "2i", 0.1966, 0.7362, 0.1005], ["C", "2i", 0.2443, 0.724, 0.7745], ["C", "2i", 0.272, 0.8468, 0.6806], ["C", "2i", 0.3072, 0.2146, 0.0279], ["C", "2i", 0.3654, 0.7137, 0.8912], ["C", "2i", 0.4079, 0.9648, 0.7044], ["C", "2i", 0.433, 0.2234, 0.1417], ["C", "2i", 0.4829, 0.3517, 0.6108], ["H", "2i", 0.0204, 0.0595, 0.8742], ["H", "2i", -0.0423, 0.7784, 0.2424], ["H", "2i", 0.0652, 0.2357, 0.5296], ["H", "2i", 0.1155, 0.4523, 0.3612], ["H", "2i", 0.0798, 0.5247, 0.8332], ["H", "2i", 0.1579, 0.899, 0.2459], ["H", "2i", 0.1887, 0.9512, 0.4962], ["H", "2i", 0.1653, 0.168, 0.0601], ["H", "2i", 0.2732, 0.3343, 0.9838], ["H", "2i", 0.3254, 0.4004, 0.626], ["H", "2i", 0.3517, 0.3011, 0.212], ["H", "2i", 0.3914, 0.5916, 0.9316], ["H", "2i", 0.3866, 0.1382, 0.9566], ["H", "2i", 0.4191, 0.5711, 0.3496], ["H", "2i", 0.5206, 0.3403, 0.508], ["O", "2i", 0.2513, 0.5979, 0.1299], ["O", "2i", 0.2501, 0.8099, 0.9868], ["O", "2i", 0.461, 0.0635, 0.2018], ["O", "2i", 0.4798, 0.7976, 0.3198], ["N", "2i", 0.3883, 0.1005, 0.6405]], "relaxed_in": "r²SCAN+rVV10", "starting_structure": "a measured one from the Crystallography Open Database"}, "values": {"filled_shells": {"C 2p": {"electrons_per_atom": 2.7, "centre_eV": -5.34, "lower_mark_eV": -9.4, "upper_mark_eV": -1.9}, "H 1s": {"electrons_per_atom": 0.7, "centre_eV": -5.51, "lower_mark_eV": -9.6, "upper_mark_eV": -3.2}, "O 2p": {"electrons_per_atom": 4.3, "centre_eV": -4.62, "lower_mark_eV": -8.9, "upper_mark_eV": -1.4}, "N 2p": {"electrons_per_atom": 3.2, "centre_eV": -3.59, "lower_mark_eV": -8.0, "upper_mark_eV": -0.4}}, "shares_within_0.3_eV_of_the_valence_band_top_percent": {"O 2p": 42, "C 2p": 30, "N 2p": 22, "H 1s": 5, "the rest": 2}, "shares_within_0.3_eV_of_the_conduction_band_bottom_percent": {"C 2p": 72, "N 2p": 16, "O 2p": 6, "H 1s": 2, "the rest": 5}, "shares_of_the_highest_filled_state_percent": {"O 2p": 41, "C 2p": 29, "N 2p": 24, "H 1s": 5, "the rest": 2}, "shares_of_the_lowest_empty_state_percent": {"C 2p": 70, "N 2p": 17, "O 2p": 5, "H 1s": 3, "the rest": 5}}, "ground_state": {"method": "r²SCAN+rVV10", "program": "our DFT code", "energy_above_hull_meV_per_atom": 244, "magnetic_order": "none"}, "notes_on_the_results": {"notes": ["The remaining notes are on the crystal's structure and ground state.", "Its volume ends 8% smaller than in the measured structure from which it began. The calculation leaves out thermal and zero-point expansion."]}, "run_times": {"this_property": ["Our DFT code, r²SCAN+rVV10 single point with density of states (66 atoms, 36 k-points, 378-point k-mesh for the density of states): 4.0 min on 16 vCPUs (Intel Xeon)."]}}